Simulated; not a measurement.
{"formula": "La2NCl2F", "space_group": "Ibam", "property": "spin–orbit splittings at the band edges", "method": {"name": "r²SCAN with spin–orbit coupling", "program": "dft", "known_error": "In our tests on 11 semiconductors with no atom heavier than tellurium, r²SCAN's split-off energies were typically 5% under the measured ones (in Carrier and Wei, arXiv:cond-mat/0403409), while its gaps are usually too narrow, and its spin splittings have had only one test against measurement (Sakano et al., arXiv:1205.3005)."}, "notes": ["The bands, and so the gap, were made self-consistent with spin–orbit coupling, with no atom moved.", "The crystal has an inversion, which with time reversal keeps every level twofold, so no band's spins are split.", "Coordinates of k are in the reciprocal axes of the conventional cell.", "The remaining notes are on the crystal's structure and ground state.", "The gap of a halide in r²SCAN is typically 25 to 35% too narrow, by our tests."], "structure": {"cell": {"a": 5.943, "b": 13.885, "c": 5.923}, "sites": [["La", "8j", 0.2163, 0.0907, 0], ["N", "4a", 0, 0, 0.25], ["Cl", "8j", 0.228, 0.3166, 0], ["F", "4b", 0.5, 0, 0.25]], "relaxed_in": "r²SCAN", "starting_structure": "a calculated one, made by putting other elements into a structure from the Materials Project or the Crystallography Open Database and relaxing it with the learned potential PET-OMat"}, "values": {"r²SCAN_gap_without_the_coupling_eV": 2.99, "r²SCAN_gap_with_the_coupling_eV": 2.99, "valence_top_at": "near k = (0.5, 0, 0)", "conduction_bottom_at": "Γ", "valence_spin_splitting_meV": 0, "valence_spin_splitting_coefficient_α_eV_Å": 0, "conduction_spin_splitting_meV": 0, "conduction_spin_splitting_coefficient_α_eV_Å": 0}, "ground_state": {"method": "r²SCAN", "program": "dft", "energy_above_hull_meV_per_atom": 0, "magnetic_order": "none"}, "notes_on_the_results": {"notes": ["Without the coupling, neither edge is a threefold level that lies clear of the other bands, so no split-off energy is given."]}, "run_times": {"this_property": ["r²SCAN+SOC single point with band energies (12 atoms, 36 k-points, with a search for the band edges over many further k-points): 13 s on 16 vCPUs (AMD EPYC)."]}}